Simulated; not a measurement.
{"material": "amorphous Zr₆₅Ti₃₅ oxide", "nominal_atomic_percent": {"O": 66.67, "Ti": 11.67, "Zr": 21.67}, "how_its_cells_were_made": "The learned potential PET-MAD-S 1.6 cooled 6 melts of about 102 atoms (starting temperature 3500 to 4100 K) at 78 to 90 K/ps, with its pressure corrected to DFT's, to 45% of their starting temperature, and then to 300 K in a few ps. VASP, in r²SCAN+rVV10 without spin, then relaxed each glass's atoms and volume at 0 K. Springs kept the hot anions from pairing. So fast a quench leaves more disorder than a real glass has, and the composition may really crystallise or unmix.", "cell": "Number 1 of 6. One cell's values scatter about the glass's.", "atoms_in_the_cell": {"O": 68, "Ti": 12, "Zr": 22}, "structure": {"method": "A learned potential's quench, last relaxed in r²SCAN+rVV10 by our DFT code.", "cubic_cell_side_angstrom": 10.7, "positions_angstrom": {"O": [[2.29, 5.44, 2.68], [0.15, 2.3, 7.84], [2.06, 7.22, 0.31], [1.98, 10.53, 3.93], [4.29, 5.94, 1.21], [3.19, 9.09, 9.67], [10.23, 0.37, 4.53], [2.86, 5.14, 7.53], [5.2, 3.3, 0.71], [2.07, 4.3, 10.51], [4.25, 8.42, 1.81], [1.78, 7.62, 4.71], [5.93, 1.29, 6.64], [2.24, 10.06, 1.23], [10.34, 6.37, 3.86], [3.06, 2.05, 2.94], [4.02, 6.1, 5.15], [4.61, 0.69, 9.25], [5.17, 3.12, 8.45], [9.98, 3.38, 3.66], [4.77, 0.27, 1.03], [10.19, 5.31, 1.72], [8.2, 9.77, 1.68], [6.01, 4.65, 6.78], [6.69, 9.37, 7.97], [0.48, 7.49, 9.12], [4.59, 4.18, 3.0], [6.44, 3.06, 4.87], [1.47, 0.34, 9.62], [10.53, 8.28, 1.29], [0.38, 6.53, 6.62], [7.68, 0.43, 4.5], [3.86, 6.46, 9.29], [5.91, 9.91, 3.05], [4.47, 0.69, 4.53], [1.03, 3.25, 2.11], [2.2, 0.48, 6.82], [8.5, 5.42, 8.21], [5.82, 6.41, 3.33], [3.98, 8.78, 4.28], [9.1, 0.02, 7.42], [6.1, 5.3, 9.79], [5.53, 6.82, 7.5], [10.31, 2.52, 10.35], [7.56, 6.59, 1.14], [2.95, 7.85, 7.07], [7.53, 2.48, 8.78], [8.68, 4.52, 10.5], [7.09, 10.69, 10.34], [2.74, 1.94, 0.31], [4.42, 9.95, 6.77], [7.87, 2.08, 0.7], [6.56, 8.31, 5.44], [0.31, 4.8, 8.4], [3.52, 2.93, 6.06], [9.73, 10.04, 9.99], [8.0, 5.75, 5.03], [9.87, 1.02, 2.08], [7.71, 4.06, 2.54], [1.47, 4.8, 5.13], [9.08, 8.06, 6.99], [0.96, 2.22, 5.33], [8.58, 7.62, 9.42], [8.53, 3.22, 6.58], [9.12, 8.62, 3.79], [2.57, 2.6, 8.4], [0.6, 9.37, 6.24], [5.57, 8.26, 10.25]], "Ti": [[8.9, 10.47, 3.43], [6.68, 2.89, 7.06], [4.95, 5.12, 8.29], [0.68, 4.9, 3.33], [7.76, 6.04, 9.95], [2.38, 6.42, 6.02], [8.78, 0.39, 0.47], [1.38, 2.18, 9.74], [3.88, 7.48, 0.21], [3.24, 0.15, 10.53], [8.39, 9.36, 8.37], [9.85, 6.71, 8.03]], "Zr": [[0.92, 9.01, 10.51], [3.09, 3.68, 1.51], [0.92, 1.56, 3.43], [3.97, 1.33, 7.41], [1.6, 3.53, 6.78], [2.62, 9.44, 5.71], [9.32, 3.51, 8.65], [4.5, 2.71, 4.37], [4.79, 8.52, 8.25], [1.86, 5.86, 9.36], [6.1, 4.98, 1.72], [9.32, 7.13, 2.21], [10.35, 7.88, 5.3], [3.84, 6.82, 3.23], [9.46, 3.38, 1.45], [0.1, 0.63, 6.52], [8.26, 3.88, 4.61], [6.02, 10.17, 5.17], [6.17, 6.43, 5.47], [6.09, 1.96, 10.18], [3.73, 10.32, 2.84], [6.22, 9.45, 1.13]]}}, "density": {"method": "The volume that VASP's r²SCAN+rVV10 gave after the learned potential's quench.", "known_error": "It was 4% from the measured density (root mean square) in 45 oxide glasses and dense films.", "g_per_cm3": 4.97}, "thermal_conductivity": {"method": "Calculated by the harmonic theory of Allen and Feldman, in r²SCAN+rVV10 without spin, by our plane-wave PAW DFT code. That relaxed the cell's atoms again at its volume, to 0.003 eV/Å, and found its force constants by perturbation theory, at 500 eV and Γ. They were interpolated to 4×4×4 wavevectors, with the long-ranged forces of the Born charges. A mode's diffusivity sums its couplings to the others by the heat flux, and we gave that sum's delta function a Gaussian's standard deviation of 1.2 meV, which is four spacings of the lower half of the modes. The modes have Bose–Einstein statistics, and the structure is frozen at every temperature. Anharmonicity, the long free paths of sound waves, any electrons' heat and a film's interfaces are left out.", "known_error": "It usually reads low, and it failed its check on films. For about 55 bulk oxide glasses at room temperature, it gave a median 0.8 of the measured value, and 0.65 to 1.1 for eight in ten. About a quarter of those were measured as diffusivities, which we multiplied by our own heat capacities. For 19 oxide and nitride films the median was 0.8 too, but that range was 0.5 to 1.6, and it predicted the changes between one laboratory's films no better than assuming none. In–Zn and In–Ga–Zn oxides read 0.45 to 0.75, and no oxide of Hf or Zr could be checked. Other temperatures are nearly unchecked, and the cold values can be much lower still, as Si₃N₄'s was at 100 K.", "at_300_k_w_per_m_k": 1.06, "along_x_y_and_z_at_300_k_w_per_m_k": [1.07, 1.04, 1.06], "by_temperature_w_per_m_k": {"100 K": 0.478, "150 K": 0.698, "200 K": 0.859, "250 K": 0.974, "300 K": 1.06, "400 K": 1.16, "500 K": 1.22, "600 K": 1.25}}, "dielectric_response": {"method": "Perturbation theory in r²SCAN+rVV10 by our DFT code, on a shifted 2×2×2 mesh, with the ions' part from the harmonic modes at Γ. One soft mode can dominate that part in a cell.", "known_error": "These weren't themselves checked against measurements. In 356 oxide cells both constants were a median 2% above those of a method in VASP, whose static constant erred by about 25% against measured oxides. That one was 1.6 to 1.8 times too high for five of nine films with much La or Zr, and only 0.4 to 0.6 of the four highest measured constants, those of Nb₂O₅, SrTa₂O₆, LaLuO₃ and a bismuth borate.", "electronic_dielectric_constant": 4.99, "static_dielectric_constant": 24.2, "mean_born_charges_e": {"O": -2.58, "Ti": 4.89, "Zr": 5.32}}, "run_times": ["r²SCAN+rVV10 relaxation, perturbation theory with a field and Allen–Feldman sums in our DFT code (102 atoms): 667 s on 16 vCPUs (AMD EPYC)."]}